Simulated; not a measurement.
{"film": "amorphous Y₂Si₂O₇", "guest": "Cr", "method": "Plane-wave PAW DFT in our DFT code, at Γ, in fixed periodic cells with one added atom of the guest. Many starts were proposed by a learned potential, and r²SCAN found every structure here, with a cutoff of 330 eV, coarse grids and a held total spin. Energies are single points at those structures, with a free spin and the program's search for lower electronic states, in r²SCAN, r²SCAN+rVV10 and PBEsol at 570 eV, and in HSE06 and DD-PBE0 at 510 eV. (The cutoffs are smooth, and the program's warnings quote their upper ends, 10% higher.) Another method may prefer another site, spin or path than r²SCAN's. DD-PBE0 is PBE0 with 1/ε∞ of exact exchange, here 0.32. A full shell with a wide gap was tested for a magnetic state only in r²SCAN. There is no spin–orbit coupling, and no thermal or zero-point term. A cell's highest filled and lowest empty Kohn–Sham levels are given where they lie at the guest, shifted for its images, which can put them outside the gap.", "cells": "The film is modelled by 5 periodic cells, with no surface, which were chosen from 8 for a low energy and a wide gap. They were quenched from the melt, with springs to keep hot anions from pairing: 5 by the learned potential NEP89, under 1 GPa, at a median of about 9 K/ps. The learned potential PET-MAD-S 1.6 then annealed each briefly and kept whichever of 210 or more local disturbances lowered it, and r²SCAN+rVV10 relaxed it to zero stress. This record uses 2 of them.", "check_against_measurements": "We found no measured energy of solution or charge level to check these against. Ten ions' bonds in silica, two silicate glasses and As₂Se₃ were a mean of 3.7% from those in X-ray absorption, and mostly too long, which missed our mark of 3%. The measured ions have compensating charges nearby, which these lack, and six are in a glass of another composition.", "known_errors": "Cells scatter by a median 0.14 eV, and in 10 trials another seed's first search moved the stablest energy by a mean of 0.15 eV (each about 6% of a typical one), and at worst by 0.65 eV. In cells four times as large, 9 energies at charge +1 moved by a mean of 0.02 eV (about 1%), 16 at +2 by 0.10 eV (2%), and 10 at higher charges by 0.25 eV (5%), and at worst by 0.53 eV. About a tenth of charged sites have a potential that is centred away from the guest, and can be further off. VASP's r²SCAN, at the same structures, differed from 21 energies of solution by a mean of 0.04 eV (1.5%). A search twice as hard found a site over 0.1 eV lower for 16 of 81 charges, and ended that much higher for 3. Real films have rarer and deeper sites, and other defects, than a few small cells do, and their density may differ.", "film_alone": {"atoms_in_a_cell": {"O": 70, "Si": 20, "Y": 20}, "density_g_per_cm3": 4.04, "r²SCAN_permittivity_at_Γ_as_a_median_of_three_cells": {"static": 10.99, "optical": 3.09}, "gap_at_Γ_eV": {"r²SCAN": 4.9, "r²SCAN+rVV10": 4.79, "PBEsol": 4.26, "HSE06": 6.02, "DD-PBE0": 7.46}}, "definitions": "An energy of solution is that of moving one atom from its own crystal (antiferromagnetic bcc Cr, relaxed in each semilocal method on a dense mesh), or from the vacuum, to the lowest site found in a cell. Any electrons go to or from the middle of that method's gap. A real contact sets another Fermi level, and each eV higher adds the charge × 1 eV, so a negative energy needn't mean that the metal dissolves. A charge is the whole cell's, and needn't be the guest's oxidation state. Its images are corrected by Kumagai and Oba's scheme. Charges from 0 to +4 were tried. A learned potential relaxed over 100 starts in a cell, in its voids and its bonds, and at each charge r²SCAN relaxed the lowest few and some others. In cell 1 r²SCAN also started from low sites found there for Fe, Pt and Ge. In cell 2 r²SCAN also started from low sites found there for Al, Rh and Hf. The guest replaces no atom, so a slow reaction with the film could end lower. A charge has values only if r²SCAN leaves no loose electron, hole or spin in the film in at least half of the cells, though the film's own bonds may take up or give a pair of electrons. A level under 0 or over the gap lies in a band. Two of the film's atoms count as bonded up to 0.33 Å over their covalent radii's sum, unless both are Si, Ge, B or P and they share two or more N, O or C neighbours. A bond is listed as broken or made only if their distance also changes by over 0.5 Å, and a metal's contacts with metals, Si or Ge aren't listed.", "stablest_charge_at_mid-gap": {"r²SCAN": "+2", "r²SCAN+rVV10": "+2", "PBEsol": "+2", "HSE06": "+2", "DD-PBE0": "+2"}, "its_mean_energy_of_solution_eV": {"from_its_crystal": {"r²SCAN+rVV10": -1.66, "PBEsol": -0.4}, "from_the_free_atom": {"r²SCAN": -4.96, "r²SCAN+rVV10": -5.41, "PBEsol": -5.14, "HSE06": -5.15, "DD-PBE0": -5.45}}, "references'_moments_μB": {"the_free_atom": 6.0, "an_atom_of_its_crystal": {"r²SCAN": 2.4, "r²SCAN+rVV10": 2.4, "PBEsol": 0.0}}, "mean_charge_levels_over_the_valence_edge_eV": {"r²SCAN": {"+4/+3": 0.62, "+3/+2": 2.37, "+2/0": 3.98}, "r²SCAN+rVV10": {"+4/+3": 0.61, "+3/+2": 2.37, "+2/0": 3.96}, "PBEsol": {"+4/+3": 0.89, "+3/+2": 2.12, "+2/0": 3.58}, "HSE06": {"+4/+3": 1.07, "+3/+2": 2.88, "+2/0": 4.85}, "DD-PBE0": {"+4/+3": 1.65, "+3/+2": 3.63, "+2/0": 5.71}}, "methods_agree_on": {"the_stablest_charge": true, "the_sign_from_its_crystal": true, "the_sign_from_the_free_atom": true}, "by_charge": {"0": {"mean_from_its_crystal_eV": {"r²SCAN": 1.59, "r²SCAN+rVV10": 1.47, "PBEsol": 2.5}, "mean_from_the_free_atom_eV": {"r²SCAN": -1.9, "r²SCAN+rVV10": -2.28, "PBEsol": -2.25, "HSE06": -1.47, "DD-PBE0": -1.48}, "r²SCAN_lowest_sites": {"cell 1": {"from_its_crystal_eV": 1.52, "film's_bonds_changed": {"broken": {"Y–O": 8, "Si–O": 1}, "made": {"Y–O": 6, "Si–O": 1}}, "neighbours_Å": "O 2.06, O 2.11, O 2.12, O 2.32", "guest's_Bader_charge_e": 0.92, "cell's_moment_μB": 6.0, "guest's_Hirshfeld_moment_μB": 4.11, "atoms_within_3.6_Å_of_the_guest_xyz": "O -0.36 -0.76 1.88; O 0.05 0.73 -1.98; O 2.03 0.58 -0.20; O 1.33 -1.84 -0.43; O 0.14 2.86 0.40; Y -1.25 -2.70 0.95; Y -2.24 0.58 2.27; O -2.50 1.99 0.59; Y 2.36 -0.31 -2.27; Si -1.41 3.01 0.00; Si 0.80 -2.88 -1.54; Si -0.72 1.97 -2.68; Y 3.17 -1.13 0.72; Y 2.27 2.66 -0.44"}, "cell 2": {"from_its_crystal_eV": 1.66, "film's_bonds_changed": {"broken": {"Y–O": 9, "Si–O": 2}, "made": {"Y–O": 7, "Si–O": 1}}, "neighbours_Å": "O 1.97, O 2.00, O 2.05, O 2.07, O 2.62", "guest's_Bader_charge_e": 1.45, "cell's_moment_μB": 4.0, "guest's_Hirshfeld_moment_μB": 3.56, "highest_filled_level": {"over_the_film's_valence_edge_eV": 2.53, "share_on_the_guest": 0.81}, "atoms_within_3.6_Å_of_the_guest_xyz": "O -1.23 -0.76 1.33; O 0.99 0.64 1.62; O 0.96 1.07 -1.46; O -0.88 -1.18 -1.46; O -0.74 2.50 -0.13; O 1.79 -1.80 1.21; Si 0.72 2.57 -0.90; Si 0.26 -2.38 -1.60; O -2.83 0.84 -0.44; Si 1.96 -0.56 2.28; O 1.64 -1.67 -2.07; Y -0.30 -2.67 1.90; Y -3.04 -1.28 0.02; Si -2.32 2.33 -0.55; O 0.36 -3.34 -0.29; O 1.74 2.95 0.32"}}}, "+2": {"mean_from_its_crystal_eV": {"r²SCAN+rVV10": -1.66, "PBEsol": -0.4}, "mean_from_the_free_atom_eV": {"r²SCAN": -4.96, "r²SCAN+rVV10": -5.41, "PBEsol": -5.14, "HSE06": -5.15, "DD-PBE0": -5.45}, "r²SCAN_lowest_sites": {"cell 1": {"from_its_crystal_eV": -1.2, "charge_correction_in_that_eV": 0.54, "film's_bonds_changed": {"broken": {"Y–O": 10, "Si–O": 1}, "made": {"Y–O": 7, "Si–O": 1}}, "neighbours_Å": "O 1.96, O 2.05, O 2.07, O 2.08, O 2.38", "guest's_Bader_charge_e": 1.44, "cell's_moment_μB": 4.0, "guest's_Hirshfeld_moment_μB": 3.52, "highest_filled_level": {"over_the_film's_valence_edge_eV": 2.36, "share_on_the_guest": 0.74}, "atoms_within_3.6_Å_of_the_guest_xyz": "O 1.83 0.39 -0.59; O 0.65 -1.92 -0.32; O -0.81 -0.81 1.72; O -0.23 2.07 0.08; O -0.42 0.55 -2.28; Si -1.73 2.64 -0.15; O 2.37 0.26 2.12; Y 2.86 -1.33 0.56; Y 1.95 2.54 -0.79; Y -1.49 -2.82 0.87; O -2.88 1.62 0.35; Si 0.37 -2.95 -1.57; Y 2.14 -0.46 -2.58; Y 0.61 -0.15 3.43; Y -2.68 0.44 2.20"}, "cell 2": {"charge_correction_in_that_eV": 0.17, "film's_bonds_changed": {"broken": {"Y–O": 29, "Si–O": 1}, "made": {"Y–O": 24, "Si–O": 2}}, "neighbours_Å": "O 2.02, O 2.04, O 2.05, O 2.15, O 2.35", "guest's_Bader_charge_e": 1.5, "cell's_moment_μB": 4.0, "guest's_Hirshfeld_moment_μB": 3.59, "highest_filled_level": {"over_the_film's_valence_edge_eV": 2.41, "share_on_the_guest": 0.82}, "atoms_within_3.6_Å_of_the_guest_xyz": "O -0.16 1.95 -0.49; O 1.56 -0.37 -1.26; O -1.67 0.33 1.15; O 0.74 -1.28 1.56; O -1.37 -1.46 -1.24; O 0.29 1.73 2.19; Si 0.29 2.72 0.84; Si -1.33 0.84 2.66; Si 3.03 0.16 -0.74; O 3.01 0.25 0.87; Y -3.18 0.77 -0.48; O -2.06 1.25 -2.33; Si 0.85 -1.06 3.16; Y -1.23 -0.63 -3.28"}}}, "+3": {"mean_from_its_crystal_eV": {"r²SCAN+rVV10": -1.64, "PBEsol": -0.39}, "mean_from_the_free_atom_eV": {"r²SCAN": -4.89, "r²SCAN+rVV10": -5.39, "PBEsol": -5.13, "HSE06": -5.02, "DD-PBE0": -5.35}, "r²SCAN_lowest_sites": {"cell 1": {"from_its_crystal_eV": -1.15, "charge_correction_in_that_eV": 1.28, "film's_bonds_changed": {"broken": {"Y–O": 10, "Si–O": 1}, "made": {"Y–O": 6, "Si–O": 1}}, "neighbours_Å": "O 1.84, O 1.95, O 2.01, O 2.03, O 2.04", "guest's_Bader_charge_e": 1.82, "cell's_moment_μB": 3.0, "guest's_Hirshfeld_moment_μB": 2.71, "highest_filled_level": {"over_the_film's_valence_edge_eV": 0.39, "share_on_the_guest": 0.65}, "lowest_empty_level": {"over_the_film's_valence_edge_eV": 2.64, "share_on_the_guest": 0.67}, "atoms_within_3.6_Å_of_the_guest_xyz": "O 1.78 0.34 -0.33; O -0.65 -0.73 1.69; O -0.19 1.98 0.28; O 0.65 -1.91 -0.27; O -0.38 0.49 -1.95; Si -1.68 2.60 0.07; O -2.81 1.54 0.54; Y 2.19 -0.54 -2.38; Y 2.01 2.55 -0.57; Y 2.93 -1.40 0.78; Si 0.40 -3.01 -1.47; Si -1.12 1.78 -2.64; O 2.47 0.21 2.31; Y -1.46 -2.91 0.98; Y -2.62 0.41 2.43"}, "cell 2": {"charge_correction_in_that_eV": 0.69, "film's_bonds_changed": {"broken": {"Y–O": 26, "Si–O": 1}, "made": {"Y–O": 20, "Si–O": 2}}, "neighbours_Å": "O 1.93, O 1.99, O 2.03, O 2.05, O 2.12, O 2.21", "guest's_Bader_charge_e": 1.89, "cell's_moment_μB": 3.0, "guest's_Hirshfeld_moment_μB": 2.73, "highest_filled_level": {"over_the_film's_valence_edge_eV": 0.21, "share_on_the_guest": 0.59}, "lowest_empty_level": {"over_the_film's_valence_edge_eV": 2.55, "share_on_the_guest": 0.73}}}}, "+4": {"mean_from_its_crystal_eV": {"r²SCAN+rVV10": 0.14, "PBEsol": 0.86}, "mean_from_the_free_atom_eV": {"r²SCAN": -3.06, "r²SCAN+rVV10": -3.61, "PBEsol": -3.89, "HSE06": -3.08, "DD-PBE0": -3.28}, "r²SCAN_lowest_sites": {"cell 1": {"from_its_crystal_eV": 0.48, "charge_correction_in_that_eV": 2.18, "film's_bonds_changed": {"broken": {"Y–O": 10, "Si–O": 1}, "made": {"Y–O": 5, "Si–O": 1}}, "neighbours_Å": "O 1.74, O 1.77, O 1.88, O 1.97, O 2.07", "guest's_Bader_charge_e": 2.03, "cell's_moment_μB": 2.0, "guest's_Hirshfeld_moment_μB": 1.88, "highest_filled_level": {"over_the_film's_valence_edge_eV": -0.41, "share_on_the_guest": 0.58}, "lowest_empty_level": {"over_the_film's_valence_edge_eV": 1.25, "share_on_the_guest": 0.63}, "atoms_within_3.6_Å_of_the_guest_xyz": "O 1.70 0.35 -0.08; O -0.78 -0.74 1.40; O -0.60 0.39 -1.74; O -0.24 1.93 0.35; O 0.83 -1.85 -0.38; Si -1.75 2.55 0.21; Y 2.16 -0.71 -2.22; Y 1.99 2.57 -0.40; Si -1.25 1.73 -2.49; O -2.87 1.51 0.70; Si 0.38 -3.06 -1.41; Y 2.93 -1.51 0.93; O 2.48 0.13 2.45"}, "cell 2": {"charge_correction_in_that_eV": 1.56, "film's_bonds_changed": {"broken": {"Y–O": 28, "Si–O": 1}, "made": {"Y–O": 23, "Si–O": 2}}, "neighbours_Å": "O 1.74, O 1.81, O 1.91, O 1.98, O 1.98", "guest's_Bader_charge_e": 2.09, "cell's_moment_μB": 2.0, "guest's_Hirshfeld_moment_μB": 1.91, "highest_filled_level": {"over_the_film's_valence_edge_eV": -0.98, "share_on_the_guest": 0.49}, "lowest_empty_level": {"over_the_film's_valence_edge_eV": 0.58, "share_on_the_guest": 0.65}, "atoms_within_3.6_Å_of_the_guest_xyz": "O 0.25 1.68 -0.34; O 0.74 -0.84 1.43; O -1.15 -1.06 -1.10; O -1.55 0.58 1.09; O 1.58 -0.28 -1.16; O 0.39 2.01 2.22; Si 0.43 2.89 0.82; Si -1.29 1.11 2.63; Si 3.07 0.43 -0.76; O 3.07 0.53 0.84; Si 0.89 -0.73 3.11; O -1.90 1.56 -2.27; Si -2.44 -2.12 -0.86; Y -3.26 1.12 -0.54; Y -1.13 -0.30 -3.36; Y 2.95 -1.72 1.12"}}}}, "charges_with_no_value": {"+1": "In r²SCAN an electron lies in the film, away from the guest, in most or all of the cells."}, "doubts": ["Some of these results are doubtful; see the notes after them."], "notes_on_the_results": {"doubts": ["At charge 0 in cell 1, in r²SCAN, r²SCAN+rVV10, PBEsol, HSE06 and DD-PBE0, an electron lies in the film, away from the guest.", "At charge 0 in cell 1, the state in r²SCAN, r²SCAN+rVV10, PBEsol, HSE06 and DD-PBE0 has a moment of about 6 μB, but the structure was found with 4.", "At charge +2 in cell 2, a site that was lower only by the film's own settling was passed over."]}, "run_times": ["the guest's starting places, by geometry alone, 2 runs: 11 to 14 s each on 4 vCPUs (AMD EPYC 9755).", "relaxations with a learned potential, and not DFT, 20 runs (111 atoms): 6 to 42 s each on one shared H100.", "relaxations at each charge, in r²SCAN at the searches' cutoff, in our DFT code, 2 runs (111 atoms): 271 to 274 s each on one H100.", "relaxations at each charge, in r²SCAN at the searches' cutoff, in our DFT code, 11 runs (111 atoms): 730 to 4,380 s each on 4 vCPUs (AMD EPYC 9755).", "relaxations of the film with the guest taken out, in r²SCAN at the searches' cutoff, in our DFT code, 14 runs (110 atoms): 151 to 1,032 s each on 4 vCPUs (AMD EPYC 9755).", "single points in r²SCAN, with the search for lower states, in our DFT code, 13 runs (110 atoms): 96 to 572 s each on 8 vCPUs (AMD EPYC 9755).", "single points in r²SCAN, then r²SCAN+rVV10, then PBEsol, with the search for lower states, in our DFT code, 12 runs (110 to 111 atoms): 135 to 391 s each on 8 vCPUs (AMD EPYC 9755, Intel Xeon).", "single points in HSE06, then DD-PBE0, with the search for lower states, in our DFT code, 2 runs (110 atoms): 15 to 20 s each on one H200.", "single points in HSE06, then DD-PBE0, with the search for lower states, in our DFT code, 10 runs (111 atoms): 28 to 46 s each on one H100.", "the free atom in r²SCAN, in our DFT code (1 atoms): 26 s on 8 vCPUs (AMD EPYC).", "the free atom in r²SCAN+rVV10, in our DFT code (1 atoms): 35 s on 8 vCPUs (AMD EPYC).", "the free atom in PBEsol, in our DFT code (1 atoms): 19 s on 8 vCPUs (AMD EPYC).", "the free atom in HSE06, in our DFT code (1 atoms): 29 s on 8 vCPUs (AMD EPYC).", "the free atom in DD-PBE0, in our DFT code (1 atoms): 67 s on 8 vCPUs (AMD EPYC 9755).", "the guest's own crystal, relaxed in r²SCAN, in our DFT code (2 atoms): 11 s on 8 vCPUs (AMD EPYC).", "the guest's own crystal, relaxed in r²SCAN+rVV10, in our DFT code (2 atoms): 11 s on 8 vCPUs (AMD EPYC).", "the guest's own crystal, relaxed in PBEsol, in our DFT code (2 atoms): 16 s on 8 vCPUs (AMD EPYC)."]}